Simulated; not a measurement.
{"formula": "AgCd2AlTe4", "space_group": "I-42m", "property": "point defect", "of": {"defect": "Ag vacancy"}, "method": {"name": "HSE06 supercell at one k-point, with the atoms held where r²SCAN+rVV10 left them after a search in PBEsol, and corrected for its size", "program": "VASP 6.6.1, with our DFT code for the band gap and the permittivities, and pydefect 0.10.1 for the correction", "known_error": "This sort of defect wasn't checked systematically, but donors' levels deeper than 0.1 eV were 0.3 eV from measured ones on average, and anion vacancies' 0.5 eV."}, "notes": ["Charges from +1 to −1 were calculated, in a supercell of 48 atoms whose images lie 11.9 Å apart. There, at one mean-value k-point, away from Γ, VASP relaxed six defect structures with PBEsol, and then, with r²SCAN+rVV10, the best at each charge that the defect held. A relaxation stops, often at its first step in the second functional, once it is predicted to gain under 4 meV more in the first or 8 meV in the second, and that gain is counted. One that runs out of steps may have up to 50 meV left. The size correction (after Kumagai and Oba) uses a static permittivity of 9.9 to 10.2 by axis.", "A shallow level's depth isn't the hybrid's own, since the model takes its mass and permittivity from the study in r²SCAN.", "The remaining notes are on the crystal's structure and ground state.", "r²SCAN+rVV10 puts Cu's and Ag's filled d levels too high, so such a compound's gap is typically 0.6 to 1.1 eV too narrow, and can close.", "With spin–orbit coupling a gap in r²SCAN+rVV10 is usually too narrow, so it needn't be nearer the real one than the gap without."], "caution": "Some of these results are doubtful; see the notes after them.", "values": {"host_band_gap_eV": 1.82, "stable_charges": [0, -1], "transition_levels": [{"charges": "0/-1", "above_valence_band_eV": 0.06, "below_conduction_band_eV": 1.77, "kind": "shallow acceptor"}]}, "structure": {"cell": {"a": 6.43, "c": 12.526}, "sites": [["Ag", "2a", 0, 0, 0], ["Cd", "4d", 0, 0.5, 0.25], ["Al", "2b", 0, 0, 0.5], ["Te", "8i", 0.2391, 0.2391, 0.3825]], "relaxed_in": "r²SCAN+rVV10", "starting_structure": "a calculated one, made by putting other elements into a structure from the Materials Project or the Crystallography Open Database and relaxing it with the learned potential PET-OMat"}, "ground_state": {"method": "r²SCAN+rVV10", "program": "our DFT code", "energy_above_hull_meV_per_atom": 1, "magnetic_order": "none"}, "notes_on_the_results": {"notes": ["VASP then ran HSE06 on two of the defect's structures and on the perfect cell, with the atoms held. Those are the states that were stable in r²SCAN or might become so, and the hybrid hasn't tested any other charge. The valence-band top is the perfect cell's highest level, moved by r²SCAN's step from its k-point to the true top, and the gap of 1.8 eV is HSE06's by our DFT code. These values leave out spin–orbit coupling, which narrows the ground state's gap by 0.20 eV.", "As the Fermi level rises through the gap, the defect's charge goes from 0 to −1. (0/−1) is shallow: no deeper state of its hole was found, and a hydrogen-like model with a calculated band mass of 0.42 free-electron masses binds it by roughly 0.056 eV. No positive state was found to be stable in the gap.", "Counting from the valence-band top, the study from r²SCAN+rVV10's energies, in the same gap, has (0/−1) shallow, about 0.056 eV from the valence-band top by a hydrogen-like model.", "At a charge of −1, its 4 nearest Te (at first 2.79 Å away) move about 0.15 Å inwards.", "In HSE06 some of the charge is in a band at a charge of 0, so that state is left out.", "These further numbers aren't settled. A state at a charge of 0 isn't counted, since some of the charge is in a band. If it is counted, then by HSE06's own states, at 0 and −1, (0/−1) lies 0.04 eV above the valence-band top. The energy of so spread a hole depends on the cell. At its one k-point, the perfect crystal's highest filled level lies 0.20 eV below the valence-band top, and the hole gains up to 0.08 eV by exchange with itself."]}, "run_times": {"this_property": ["Our DFT code, r²SCAN single point, 2 runs (8 atoms): 5 s (32 k-points) and 8 s (147 k-points) on 4 vCPUs.", "Our DFT code, r²SCAN single point with band energies, 3 runs (8 atoms): from 6 s (32 k-points, bands at 3 k-points) to 9 s (75 k-points, bands at 4 k-points) on 4 vCPUs, summing to 24 s.", "Our DFT code, HSE06 single point with band energies (8 atoms, 75 k-points, bands at 1 k-point): 62 s on 16 vCPUs (AMD EPYC).", "Our DFT code, r²SCAN DFPT Γ-point phonons, permittivity and Born charges with their ground state (8 atoms, 5×5×5 k-mesh, further k-points of its own for the field's response): 63 s on 16 vCPUs (AMD EPYC).", "pydefect, finite-size charge corrections, 6 runs: 2 to 3 s each on 4 vCPUs, summing to 13 s.", "Its runs, timed or not, include those on the perfect crystal, and the semilocal search for the defect's structures."]}}